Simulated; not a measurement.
{"formula": "Nb3Fe", "space_group": "Pm-3n", "property": "Bader charges", "method": {"name": "r²SCAN, with Bader's analysis of the density", "program": "our DFT code", "known_error": "In our tests on over 100 crystals, our DFT code's and VASP's mean charges of an element differed by 0.01 e in the median, and by about 0.3 e at most, in perchlorates, where our DFT code's match a calculation with all the electrons."}, "notes": ["A Bader charge is not an oxidation state: in a salt it's usually smaller, and in an alloy it also counts how the atoms share the space.", "Our own script averages the atoms' charges, and gives any maximum of the density on a bond between two like atoms of a non-metal or metalloid to those atoms.", "Electrons between the atoms, as in an electride, count as an atom's unless the density has a maximum there.", "The remaining notes are on the crystal's structure and ground state.", "r²SCAN puts the magnetic metals Cr, Fe and Co too low in energy beside many of their compounds, so one that has been made can seem unstable, most of all where that element is among its competing phases.", "r²SCAN can give a metal moments that are too large, or that the real one lacks, and can choose the wrong order."], "values": {"mean_charges_e": {"Nb": 0.31, "Fe": -0.92}, "mean_basin_volumes_Å3": {"Nb": 16.6, "Fe": 16.5}}, "structure": {"cell": {"a": 5.101}, "sites": [["Nb", "6c", 0.25, 0, 0.5], ["Fe", "2a", 0, 0, 0]], "relaxed_in": "r²SCAN", "starting_structure": "a calculated one from the Alexandria database"}, "ground_state": {"method": "r²SCAN", "program": "our DFT code", "energy_above_hull_meV_per_atom": 43, "magnetic_order": "antiferromagnetic"}, "run_times": {"this_property": ["Our DFT code, r²SCAN single point with Bader charges (16 atoms, 7×7×7 k-mesh, spin-polarised): 28 s on 16 vCPUs (AMD EPYC)."]}}